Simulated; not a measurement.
{"defect": "a vacancy of O", "place": "1.6 Å from the electrode's outer plane at interface 2", "stack": "amorphous HfO₂ between TiN(111) electrodes with 5.2 more O per nm²", "series": ["A vacancy of O, in a stack of amorphous HfO₂ between TiN(111) electrodes with 5.2 more O per nm², by its depth", "A vacancy of O at the interface, for amorphous HfO₂ between electrodes, by the electrode"], "model": "The clean cell has 276 atoms and an area of 116 Å², with sides of 10.8 and 10.8 Å. It repeats the electrode and the oxide with no vacuum, so it's a shorted capacitor with two interfaces, whose outer planes of metal are 18.9 Å apart. The electrode is 7 atomic planes of rock-salt TiN(111), ending in Ti. It has r²SCAN's lattice. The oxide has 6 O atoms beyond its formula for each interface. So thin a glass lies partly in layers along the electrodes. The Ti-ended electrode has taken more than the further oxygen, and has left three or four neutral O vacancies through the film, so this oxide is reduced, and most of its inner sites lie near one. The learned potential PET-MAD melted the oxide and cooled it over 19 ps to its bulk's density, with springs that kept the electrode whole and the layers from mixing. r²SCAN took one such stack, tried 56 local disturbances on it (none of the last round lowered it by over 0.06 eV), and relaxed its atoms and period. It is one model, and a real interface has many structures. A barrier comes from a straight line through the oxide's inner potentials, extended towards the metal, though in a glass they can bend. ", "method": "Plane-wave PAW DFT, with waves that fade out about a cutoff of 510 eV and end at 561, a shifted 2×2×1 k-mesh and 0.2 eV of Gaussian smearing, extrapolated to none. The meta-GGA r²SCAN relaxed all the atoms. The screened hybrid HSE06, the meta-GGA LAK and the GGA PBEsol are single points on its structures. Each functional's last run had a search for lower electronic states, and a free spin unless a note says otherwise. A hybrid gives the oxide the widest gap of these, and is the least suited to the metal. The learned potential PET-MAD relaxed 14 starts at this site. r²SCAN relaxed 1 of the resulting forms. Before r²SCAN's lowest form was chosen, another learned potential relaxed 64 distortions of the best so far, which gave no new form to try. The lattice is the clean stack's. Every formation energy includes r²SCAN's step to a 4×4×1 mesh, which is −0.03 eV. The oxide's band edges are its bulk's in the same functional, lined up by the potential at its inner atoms. A glass's lie in the tails of its bands. The cell is neutral, so any charge on the defect comes from the electrodes, whose Fermi level sets it. Every value is for this cell's 8.6 × 10¹³ defects per cm², with no correction to a lone defect. Inside the oxide that density favours smaller charges, lowers a positive defect's levels and raises a negative one's. No value has vibrations or temperature.", "known_errors": "Against 10 measured barriers for electrons, in stacks with stoichiometric interfaces, HSE06 was 1.34 eV off on average (42% of their size), mostly too low. That failed our check, as it did no better between like cases than predicting no change. Against 8 measured barriers for electrons, in stacks with oxidised interfaces, HSE06 was 0.80 eV off on average (25% of their size), mostly too low. That failed our check, as it did no better between like cases than predicting no change. A defect's shift of the barrier had the measured sign in 9 of 9 cases in HSE06, as a median over sites, though 7 of those medians were under 0.1 eV. No formation energy or size of a shift was checked. Where this model's barriers differ from a real gate's, a defect inside the oxide can take another charge there, and its energy differs by about its charge times that. In r²SCAN, doubling the cell's area (at one k-point) lowered the formation energies of charged defects inside the oxide by 0.07 to 0.21 eV in HfO₂ (four cases, averaging 3.5% of their mean size) and by 0.4 to 0.5 eV in SiO₂ (three, 23%). It moved two in amorphous Al₂O₃ by −0.1 and +0.7 eV, the second of which had rebuilt the small cell's glass, and two at an interface by up to 0.06 eV. A harder search, from other random starts, agreed within 0.02 eV in 22 of 23 sampled cases, and lowered one O vacancy in a glass by 1.4 eV (23%). Both used only PET-MAD. Further starts from another learned potential lowered 5 of 50 cases by over 0.1 eV, by a median of 0.4 eV (19%) and up to 4.8, and the method says whether this case had those. No search annealed, so a lower form can still be missed, above all in a glass.", "notes": ["In LAK, r²SCAN and PBEsol the oxide's inner atoms hold a little charge at the Fermi level, in the tails of the electrode's states or in states of their own.", "The clean oxide has filled states of its own in its gap, 0.7 and 1.3 eV under the Fermi level in r²SCAN.", "With a free spin HSE06 makes a false magnet of this electrode (0.12 μB on its average atom), so its values here have no spin."], "conventions": "A formation energy exchanges atoms with O₂ molecules. Edges and peaks count from the Fermi level, and the near atoms' places from the defect, with z rising through the oxide from interface 1 to 2. The barrier runs from the Fermi level to the oxide's conduction edge. The bands' shift fades towards a far electrode because the two are shorted. The barrier's shift follows that of the bands back to the nearer interface, and a positive one raises the electrode's effective work function. A peak is one in the density of Kohn–Sham states on the oxide's atoms near the defect, between −5 and +2.8 eV, and isn't a charge transition level. An orbital of both spins that lay wholly on those atoms would count as two states. The energy of moving this site's O atom elsewhere is the vacancy's formation energy plus that of the O in its new place, in a separate cell with r²SCAN's structure, so the two don't interact. A negative scavenging energy means that the electrode's interior would take it.", "the_site_in_the_clean_stack_in_r²SCAN": [{"atom": "O275", "bonds_angstrom": ["Hf 2.17", "Ti 2.34", "Hf 2.36", "Ti 2.37", "Ti 2.43", "Hf 2.44"], "bader_charge": -1.46}], "formation_energy_eV": {"HSE06": 4.98, "LAK": 5.28, "r²SCAN": 5.36, "PBEsol": 5.0}, "scavenging_energies_eV": {"between the electrode's inner atoms": {"HSE06": 5.98, "LAK": 6.66, "r²SCAN": 6.45, "PBEsol": 6.1}, "in a vacancy of N that the electrode already has": {"HSE06": 0.57, "LAK": 0.49, "r²SCAN": 0.47, "PBEsol": 0.47}}, "shift_of_that_barrier_eV": {"HSE06": -0.24, "LAK": -0.18, "r²SCAN": -0.17, "PBEsol": -0.12}, "agreement_of_the_functionals": {"formation_energy": "the same sign in all, with a spread of 0.38 eV, or 7% of its mean size", "shift_of_the_barrier": "the same sign in all, with a spread of 0.12 eV, or 68% of its mean size"}, "relaxed_structure": {"r²SCAN": {"bonds_angstrom": {"Hf117": {"O133": 2.06, "O145": 2.09, "O198": 2.14, "O247": 2.15, "O154": 2.33}, "Ti6": {"N21": 2.08, "N22": 2.11, "O133": 2.14, "N18": 2.15, "O196": 2.31}, "Hf223": {"O207": 2.06, "O128": 2.12, "O145": 2.16, "O222": 2.19, "O196": 2.22}, "Ti2": {"N18": 2.05, "O154": 2.09, "N17": 2.11, "O202": 2.11, "N29": 2.13}, "Ti5": {"N20": 2.04, "N17": 2.06, "N21": 2.09, "O207": 2.14, "O273": 2.15}, "Hf233": {"O202": 1.98, "O198": 1.99, "O195": 2.06, "O128": 2.14, "O210": 2.22}}, "distances_across_the_vacancy_angstrom": {"Ti6–Ti2": {"now": 2.95, "clean": 3.05}, "Ti2–Ti5": {"now": 2.99, "clean": 3.05}, "Ti6–Ti5": {"now": 3.0, "clean": 3.08}, "Hf117–Ti6": {"now": 3.0, "clean": 3.2}, "Hf117–Hf223": {"now": 2.97, "clean": 3.2}, "Ti2–Hf233": {"now": 3.15, "clean": 3.25}}, "broken_bonds_angstrom": {"O120–Hf223": 3.05}, "largest_move_of_a_host_atom_angstrom": {"within 5 Å": 0.69, "beyond": 0.25}, "near_atoms_angstrom": {"Hf117": [-0.14, 1.67, -1.12], "Hf223": [1.66, -0.69, -1.04], "Ti6": [1.28, 1.05, 1.45], "Ti2": [-1.6, 0.43, 1.51], "Ti5": [0.38, -1.81, 1.58], "O128": [-0.05, -1.73, -1.75], "Hf233": [-1.98, -0.91, -1.31], "O145": [1.04, 0.72, -2.56], "O154": [-1.99, 2.06, 0.25], "O133": [0.79, 2.8, 0.32], "O198": [-1.73, 0.82, -2.27], "O207": [2.06, -2.19, 0.31], "O202": [-2.9, -0.83, 0.44], "N18": [-0.38, 1.58, 2.7], "O273": [-0.94, -2.98, 0.36], "O196": [3.1, 0.52, 0.13], "N21": [1.66, -0.58, 2.68], "N17": [-1.26, -1.28, 2.7], "O247": [-0.73, 3.46, -2.16], "O222": [3.52, -0.85, -2.2], "N22": [2.48, 2.29, 2.67], "O195": [-2.68, -2.68, -2.09], "N29": [-3.3, 2.72], "N20": [0.83, -3.44, 2.73], "O210": [-4.0, -0.36, -2.05]}}}, "electrons": {"HSE06": {"oxide_edges_nearest_the_defect_in_the_clean_stack_eV": {"valence": -4.67}, "those_edges_as_the_layer_of_defects_shifts_them_eV": {"valence": -4.75, "conduction": 0.81}, "peaks_that_it_adds_in_that_gap": [{"eV": -2.74, "state": "filled", "states_on_the_near_atoms": 0.9, "mostly_on": ["Hf117", "Hf223", "Hf233"]}, {"eV": -0.79, "state": "filled", "states_on_the_near_atoms": 0.7, "mostly_on": ["Hf117", "Hf223", "Hf233"]}], "bader_electrons_gained_by_the_electrode": 0.6, "bader_charges": {"Hf117": 1.94, "Ti6": 1.48, "Hf223": 1.98, "Ti2": 1.53, "Ti5": 1.59, "Hf233": 2.41}, "their_changes_from_the_clean_stack": {"Hf117": -0.75, "Ti6": -0.3, "Hf223": -0.73, "Ti2": -0.26, "Ti5": -0.19, "Hf233": -0.3}, "shift_of_the_oxide's_bands_eV_by_distance_from_that_interface": {"4 Å": -0.09, "7 Å": -0.14, "10 Å": -0.19, "13 Å": -0.13, "15 Å": -0.07}}, "LAK": {"oxide_edges_nearest_the_defect_in_the_clean_stack_eV": {"valence": -3.94}, "those_edges_as_the_layer_of_defects_shifts_them_eV": {"valence": -4.0, "conduction": 0.59}, "peaks_that_it_adds_in_that_gap": [{"eV": -2.49, "state": "filled", "states_on_the_near_atoms": 0.9, "mostly_on": ["Hf117", "Hf223", "Hf233"]}, {"eV": -0.57, "state": "filled", "states_on_the_near_atoms": 0.8, "mostly_on": ["Hf117", "Hf223", "Hf233"]}], "bader_electrons_gained_by_the_electrode": 0.55, "bader_charges": {"Hf117": 1.94, "Ti6": 1.51, "Hf223": 1.95, "Ti2": 1.56, "Ti5": 1.63, "Hf233": 2.4}, "their_changes_from_the_clean_stack": {"Hf117": -0.75, "Ti6": -0.29, "Hf223": -0.77, "Ti2": -0.25, "Ti5": -0.17, "Hf233": -0.32}, "spin_on_the_near_atoms_muB": 0.04, "shift_of_the_oxide's_bands_eV_by_distance_from_that_interface": {"4 Å": -0.06, "7 Å": -0.1, "10 Å": -0.14, "13 Å": -0.09, "15 Å": -0.05}}, "r²SCAN": {"oxide_edges_nearest_the_defect_in_the_clean_stack_eV": {"valence": -3.79}, "those_edges_as_the_layer_of_defects_shifts_them_eV": {"valence": -3.85, "conduction": 0.6}, "peaks_that_it_adds_in_that_gap": [{"eV": -2.31, "state": "filled", "states_on_the_near_atoms": 0.9, "mostly_on": ["Hf117", "Hf223", "Hf233"]}, {"eV": -0.32, "state": "filled", "states_on_the_near_atoms": 0.9, "mostly_on": ["Hf117", "Hf223", "Hf233"]}], "bader_electrons_gained_by_the_electrode": 0.59, "bader_charges": {"Hf117": 1.9, "Ti6": 1.45, "Hf223": 1.95, "Ti2": 1.51, "Ti5": 1.58, "Hf233": 2.37}, "their_changes_from_the_clean_stack": {"Hf117": -0.73, "Ti6": -0.3, "Hf223": -0.72, "Ti2": -0.25, "Ti5": -0.17, "Hf233": -0.3}, "spin_on_the_near_atoms_muB": 0.0, "shift_of_the_oxide's_bands_eV_by_distance_from_that_interface": {"4 Å": -0.07, "7 Å": -0.1, "10 Å": -0.13, "13 Å": -0.09, "15 Å": -0.04}}, "PBEsol": {"oxide_edges_nearest_the_defect_in_the_clean_stack_eV": {"valence": -3.35}, "those_edges_as_the_layer_of_defects_shifts_them_eV": {"valence": -3.38, "conduction": 0.51}, "peaks_that_it_adds_in_that_gap": [{"eV": -2.02, "state": "filled", "states_on_the_near_atoms": 0.9, "mostly_on": ["Hf117", "Hf223", "Hf233"]}, {"eV": -0.19, "state": "at the Fermi level", "states_on_the_near_atoms": 1.0, "mostly_on": ["Hf117", "Hf223", "Hf233"]}], "bader_electrons_gained_by_the_electrode": 0.57, "bader_charges": {"Hf117": 1.83, "Ti6": 1.36, "Hf223": 1.89, "Ti2": 1.43, "Ti5": 1.5, "Hf233": 2.29}, "their_changes_from_the_clean_stack": {"Hf117": -0.69, "Ti6": -0.29, "Ti2": -0.24, "Ti5": -0.17, "Hf233": -0.27}, "spin_on_the_near_atoms_muB": 0.0, "shift_of_the_oxide's_bands_eV_by_distance_from_that_interface": {"4 Å": -0.06, "7 Å": -0.07, "10 Å": -0.1, "13 Å": -0.06, "15 Å": -0.03}}}, "run_times": ["search of the defect's forms with the learned potential PET-MAD, 5 runs (275 to 277 atoms): 89 to 371 s each on 16 vCPUs (AMD EPYC, Intel Xeon).", "relaxation with r²SCAN, 13 runs (275 to 277 atoms): 134 to 1,177 s each on 16 vCPUs (AMD EPYC).", "single point with r²SCAN, 12 runs (275 to 277 atoms): 274 to 1,131 s each on 32 vCPUs (AMD EPYC).", "relaxations with a learned potential, and not DFT, 5 runs (275 to 277 atoms): 6 to 14 s each on one shared H100.", "single point with HSE06, 7 runs (275 to 277 atoms): 79 to 1,919 s each on one H200.", "single point with LAK, 6 runs (275 to 277 atoms): 699 to 1,847 s each on 32 vCPUs (AMD EPYC).", "single point with PBEsol, 6 runs (275 to 277 atoms): 412 to 695 s each on 32 vCPUs (AMD EPYC).", "survey of an interstitial's places with the learned potential PET-MAD, 2 runs (277 atoms): 209 to 262 s each on 16 vCPUs (AMD EPYC, Intel Xeon)."]}